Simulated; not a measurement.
{"formula": "Sr6GaN5", "space_group": "P6_3/mcm", "property": "electric field gradients and quadrupole couplings", "method": {"name": "r²SCAN", "program": "dft", "known_error": "In our tests on 74 crystals, 83 quadrupole couplings of various elements lay typically 10% from the measured ones, and within 25% four times in five, though small ones can be far off."}, "notes": ["The gradients are for atoms at rest. Vzz is the tensor's principal value of largest size. A coupling is the size of eQVzz/h, for the isotope's tabulated quadrupole moment Q (Stone, IAEA, INDC(NDS)-0833, 2021). A site's number counts its element's sites in the structure's order."], "values": {"sites": {"Sr": {"Vzz_1e21_V_per_m2": 6.91, "asymmetry": 0.26, "isotope": "87Sr", "quadrupole_coupling_size_MHz": 51.0, "highest_NQR_line_MHz": 8.45}, "Ga": {"Vzz_1e21_V_per_m2": 20.9, "asymmetry": 0.0, "Vzz_axis": "along c", "isotope": "69Ga", "quadrupole_coupling_size_MHz": 86.5, "highest_NQR_line_MHz": 43.3}, "N1": {"Vzz_1e21_V_per_m2": -1.48, "asymmetry": 0.0, "isotope": "14N", "quadrupole_coupling_size_MHz": 0.733, "highest_NQR_line_MHz": 0.55}, "N2": {"Vzz_1e21_V_per_m2": -2.55, "asymmetry": 0.62, "isotope": "14N", "quadrupole_coupling_size_MHz": 1.26, "highest_NQR_line_MHz": 1.14}}}, "structure": {"cell": {"a": 6.67, "c": 12.989}, "sites": [["Sr", "12k", 0.4074, 0, 0.124], ["Ga", "2a", 0, 0, 0.25], ["N", "4d", "1/3", "2/3", 0], ["N", "6g", 0.716, 0, 0.25]], "relaxed_in": "r²SCAN", "starting_structure": "a measured one from the Crystallography Open Database"}, "ground_state": {"method": "r²SCAN", "program": "dft", "energy_above_hull_meV_per_atom": 0, "magnetic_order": "none"}, "notes_on_the_results": {"notes": ["By Löwdin's projections, Ga's p orbital along the axis of Vzz holds 0.56 electrons, and the two across it 0.58 each on average. These counts move charge from anions to cations, so they compare only between sites with like neighbours, and to about 0.03 electron. So small an imbalance says little about the gradient.", "The remaining notes are on the crystal's structure and ground state.", "At its size, the gap in r²SCAN is typically 20 to 40% too narrow, by our tests, and can be under half the real one."]}, "run_times": {"this_property": ["r²SCAN single point with electric field gradients (24 atoms, 108 k-points): 23 s on 4 vCPUs (Intel Xeon).", "r²SCAN single point (24 atoms, 108 k-points): 30 s on 4 vCPUs (Intel Xeon).", "Together these used 3.5 vCPU-minutes."]}}